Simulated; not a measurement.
{"formula": "K2Ru(SO4)2·6H2O", "space_group": "P2_1/c", "property": "band gap under pressure", "method": {"name": "r²SCAN, from cells of slightly less and more volume with the shape and atoms relaxed, at 0 K", "program": "dft", "known_error": "In our tests of r²SCAN on nine mostly stiff crystals without moments, the gap's dE/d ln V was on average 1.0 eV from the measured one and its dE/dP 7 meV per GPa, though a soft crystal's error per GPa can be many times that."}, "notes": ["The remaining notes are on the crystal's structure and ground state.", "The gap in r²SCAN is typically 20 to 30% too narrow, by our tests."], "values": {"gap_slope_with_pressure_meV_per_GPa": 56.9, "gap_slope_with_log_volume_eV": -1.66, "least_direct_gap_slope_with_log_volume_eV": -1.46, "hydrostatic_bulk_modulus_GPa": 29.2}, "structure": {"cell": {"a": 6.142, "b": 12.257, "c": 8.863, "beta": 104.89}, "sites": [["K", "4e", 0.3531, 0.155, 0.6422], ["Ru", "2a", 0, 0, 0], ["H", "4e", 0.0026, 0.1918, 0.8623], ["H", "4e", 0.0683, 0.6028, 0.7692], ["H", "4e", 0.0951, 0.1222, 0.2569], ["H", "4e", 0.3237, 0.0871, 0.2209], ["H", "4e", 0.3314, 0.6478, 0.5283], ["H", "4e", 0.3514, 0.559, 0.4067], ["S", "4e", 0.2714, 0.6318, 0.0843], ["O", "4e", 0.041, 0.1186, 0.832], ["O", "4e", 0.0486, 0.6705, 0.1004], ["O", "4e", 0.1706, 0.1136, 0.1728], ["O", "4e", 0.2441, 0.57, 0.9375], ["O", "4e", 0.3173, 0.5688, 0.508], ["O", "4e", 0.379, 0.5599, 0.2173], ["O", "4e", 0.4217, 0.727, 0.085]], "relaxed_in": "r²SCAN", "starting_structure": "a calculated one from the Materials Project"}, "ground_state": {"method": "r²SCAN", "program": "dft", "energy_above_hull_meV_per_atom": 27, "band_gap_eV": 2.7, "magnetic_order": "none"}, "notes_on_the_results": {"notes": ["With 2% less and more volume (steps of 0.02 in ln V), and the shape and atoms relaxed, the pressure changes by +0.62 and −0.55 GPa, which is a bulk modulus of 29.2 GPa. Each 1% of volume changes a by 0.39%, b by 0.31% and c by 0.27%, and the angles too.", "The r²SCAN gap changes by +33 meV when squeezed and by −33 meV when stretched, so dE/d ln V is −1.66 eV and dE/dP is 56.9 meV per GPa.", "The least direct gap changes by +29 meV when squeezed and by −29 meV when stretched, so its dE/d ln V is −1.46 eV and its dE/dP is 49.9 meV per GPa."]}, "run_times": {"this_property": ["r²SCAN relaxation in a fixed cell, 9 runs (62 atoms, 72 k-points): from 25 s (2 steps) to 1.7 min (6 steps) on 16 vCPUs, summing to 9.1 min.", "r²SCAN single point with band energies, 3 runs (62 atoms, 20 k-points): from 16 s (bands at 40 k-points) to 53 s (bands at 29 k-points) on 16 vCPUs, summing to 1.8 min.", "Together these used 2.9 vCPU-hours."]}}